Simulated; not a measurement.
{"material": "amorphous Ge₄₅Se₅₅", "family": "infrared chalcogenide glasses", "design": {"base": "Ge", "second": "Se", "second_percent": 55, "third": null, "third_percent": 0, "fourth": null, "fourth_percent": 0}, "nominal_atomic_percent": {"Ge": 45.0, "Se": 55.0}, "method": "One cell of this glass, which learned potentials quenched from the melt and DFT then relaxed. One cell's values scatter about the glass's. The melts were cooled under a load, which was chosen to bring six trial glasses near their measured densities. So fast a quench leaves more disorder than a real glass has, and the composition may really crystallise or unmix. VASP then calculated the cells in r²SCAN+rVV10 at one k-point, without spin. A cell counts as relaxed if no force is over 0.15 eV/Å. A learned potential proposes how the ions follow a strain or a field, and directions in which it slides are pinned. That can leave one cell's modulus a fifth too high. The moduli are Voigt's averages, an upper bound. Neighbours are counted within 0.4 Å of the sum of their covalent radii but not across four-membered rings, and their means are over the atoms. The mean bond length averages each kind of bond's median. The formation energy is from the elements' crystals and molecules, whose runs had their own cutoff and k-meshes, with no correction. The electrons' responses are plain r²SCAN's. The spectrum is of independent electrons on a finer mesh, with the empty bands raised by HSE06's shift. Tauc's line is fitted where α is 100,000 to 400,000 per cm. The index is at 1550 nm, from that spectrum alone. The index leaves out the defects' absorption, below the Tauc gap or under 0.25 eV in r²SCAN. A nearly gapless cell's index can be a fifth from the others'.", "check_against_measurements": {"summary": "Against measurements on chalcogenide films and glasses, this method's mean error, and its root-mean-square error in a change, were: density 3% low and 4% (32 cases, and 1 with no value); Young's modulus 14% low and 20% (32 cases); index 7% high and 11% (18 cases); dielectric constant κ 4% high and 24% (8 cases, and 2 with no value); Tauc gap 22% low and 29% (27 cases). Over amorphous materials of all sorts, they were 1% high and 2% for 50 bond lengths, and 1% high and 13% for 53 coordination numbers. Between like materials the Tauc gap did no better than predicting no change. There were too few cases to judge dielectric constant κ. No formation energy or thermal conductivity was compared.", "properties": {"density": {"bar": "met", "least_change_taken_as_resolved": "10%"}, "Young's modulus": {"bar": "missed, with an error in a change of 20%, against a bar of 13% and 44% for predicting no change", "least_change_taken_as_resolved": "22%"}, "refractive index": {"bar": "missed, with an error in a change of 11%, against a bar of 3.5% and 22% for predicting no change", "least_change_taken_as_resolved": "13%"}, "mean bond length": {"bar": "missed, with an error in a change of 2.7% among films, against a bar of 2% and 22% for predicting no change", "least_change_taken_as_resolved": "4%"}, "mean coordination number": {"bar": "missed, with an error in a change of 13% (15% among films), against a bar of 10% and 69% for predicting no change", "least_change_taken_as_resolved": "17%"}}, "failed": {"Tauc gap, between like materials": "an error in a change of 29%, against a bar of 9% and 24% for predicting no change"}}, "atoms_in_the_cell": {"Ge": 45, "Se": 55}, "density_g_per_cm3": 4.71, "youngs_modulus_gpa": 25.975, "mean_coordination": 2.88, "mean_bond_length_angstrom": 2.472, "formation_energy_ev_per_atom": -0.143, "bulk_modulus_gpa": 20.079, "shear_modulus_gpa": 10.112, "failures": [], "structure_from_the_learned_potential": {"cubic_cell_side_angstrom": 13.852, "positions_angstrom": {"Ge": [[7.486, 13.79, 4.123], [1.18, 10.766, 8.966], [11.371, 4.725, 7.768], [4.84, 8.589, 8.863], [10.557, 5.106, 4.596], [9.987, 3.219, 0.58], [5.548, 9.673, 5.178], [0.108, 12.012, 12.168], [3.314, 0.947, 11.898], [4.857, 2.992, 8.39], [13.111, 11.959, 4.572], [9.836, 9.538, 10.633], [12.458, 1.254, 7.288], [4.153, 2.199, 0.181], [3.07, 6.098, 4.437], [10.281, 7.568, 13.54], [11.948, 10.708, 6.431], [6.585, 12.222, 2.311], [5.197, 8.37, 2.117], [10.726, 0.063, 11.033], [7.428, 6.468, 3.928], [9.72, 6.166, 10.696], [4.381, 3.836, 5.753], [7.247, 11.462, 10.16], [12.474, 12.154, 2.103], [0.984, 0.221, 10.955], [12.647, 9.251, 0.539], [12.45, 3.266, 12.502], [1.124, 5.102, 6.656], [7.031, 2.37, 3.486], [5.241, 1.263, 10.228], [6.339, 0.997, 13.594], [0.747, 5.341, 0.369], [6.874, 12.932, 7.501], [10.339, 13.722, 6.986], [10.794, 9.066, 3.309], [3.533, 13.805, 1.116], [12.706, 3.883, 3.406], [0.713, 2.542, 2.29], [6.904, 7.877, 11.795], [3.425, 7.396, 12.848], [2.005, 13.824, 5.164], [4.146, 5.202, 10.532], [1.717, 8.732, 6.171], [11.894, 0.568, 1.125]], "Se": [[8.404, 0.797, 8.028], [5.479, 9.888, 10.852], [9.626, 12.997, 4.727], [7.031, 9.855, 2.947], [6.112, 4.9, 9.327], [10.947, 2.082, 2.732], [1.031, 9.996, 11.196], [13.818, 1.613, 0.077], [12.436, 5.218, 1.308], [10.911, 2.996, 6.247], [3.338, 12.571, 12.913], [13.086, 8.712, 2.946], [6.622, 7.55, 5.841], [2.989, 6.556, 7.095], [12.794, 1.545, 10.617], [1.509, 11.355, 4.738], [0.597, 4.633, 11.995], [7.308, 1.543, 11.48], [7.449, 10.669, 7.739], [4.685, 2.439, 3.708], [5.642, 13.383, 5.574], [10.163, 4.08, 9.727], [7.979, 4.282, 4.812], [13.59, 4.958, 8.568], [8.614, 9.382, 12.89], [9.49, 7.117, 2.669], [1.491, 7.607, 0.405], [8.308, 7.677, 9.527], [2.765, 3.569, 9.59], [7.256, 12.6, 0.094], [13.457, 9.243, 7.756], [0.973, 13.117, 8.683], [0.464, 11.294, 0.687], [2.355, 4.189, 1.717], [0.498, 6.323, 4.722], [4.463, 5.256, 12.912], [1.564, 0.288, 2.627], [11.546, 7.623, 11.2], [10.911, 11.744, 8.268], [3.468, 8.608, 3.776], [11.599, 11.82, 12.037], [4.254, 12.103, 2.634], [5.992, 6.143, 2.061], [10.583, 6.582, 6.598], [8.794, 5.672, 12.798], [2.02, 3.032, 5.899], [4.75, 9.183, 13.791], [13.311, 0.481, 5.052], [10.524, 10.756, 1.539], [10.096, 0.812, 13.443], [3.236, 10.235, 7.789], [10.07, 9.536, 5.488], [3.013, 7.386, 10.389], [7.466, 2.834, 1.153], [5.241, 12.897, 9.257]]}}, "structure_relaxed_by_dft": {"cubic_cell_side_angstrom": 13.897, "positions_angstrom": {"Ge": [[7.428, 0.063, 4.198], [1.438, 10.722, 9.266], [11.273, 4.736, 7.4], [4.928, 8.481, 9.014], [10.253, 5.269, 4.088], [10.126, 3.087, 0.431], [5.387, 9.765, 5.401], [0.368, 12.122, 12.351], [3.347, 1.127, 12.043], [4.926, 3.014, 8.409], [12.904, 11.878, 4.655], [9.883, 9.549, 10.56], [12.33, 1.229, 7.292], [4.181, 2.384, 0.331], [3.185, 6.342, 4.568], [10.458, 7.502, 13.56], [11.895, 10.073, 6.197], [6.528, 12.238, 2.546], [5.094, 8.473, 2.216], [11.018, 0.014, 10.979], [7.281, 6.852, 4.172], [9.889, 6.217, 10.532], [4.33, 3.951, 5.647], [7.378, 11.489, 10.132], [12.553, 12.143, 2.139], [1.141, 0.248, 11.067], [12.801, 9.31, 0.443], [12.552, 3.28, 12.545], [1.056, 5.123, 6.568], [7.078, 2.488, 3.43], [5.264, 1.309, 10.352], [6.36, 0.969, 13.837], [0.787, 5.317, 0.365], [6.837, 13.011, 7.575], [10.361, 13.559, 7.025], [10.714, 9.059, 3.02], [3.573, 0.073, 1.263], [12.648, 3.999, 3.449], [0.628, 2.531, 2.382], [7.04, 7.811, 11.796], [3.497, 7.388, 13.018], [1.84, 13.78, 5.28], [4.133, 5.206, 10.63], [1.618, 8.856, 6.468], [11.957, 0.469, 1.108]], "Se": [[8.551, 0.536, 8.354], [5.695, 9.885, 10.959], [9.559, 13.152, 4.742], [7.017, 9.805, 3.104], [6.1, 4.993, 9.396], [10.95, 2.034, 2.638], [1.475, 10.153, 11.558], [13.862, 1.622, 0.112], [12.501, 5.254, 1.248], [10.9, 2.857, 6.067], [3.533, 12.799, 13.054], [13.062, 8.809, 2.918], [5.937, 7.525, 6.157], [2.87, 6.582, 7.164], [13.037, 1.587, 10.636], [1.326, 11.386, 4.817], [0.641, 4.676, 12.024], [7.293, 1.431, 11.656], [7.378, 10.723, 7.642], [4.699, 2.48, 3.65], [5.642, 0.031, 5.804], [10.104, 4.16, 9.414], [7.862, 4.354, 4.796], [13.439, 4.946, 8.365], [8.732, 9.291, 12.91], [9.534, 7.153, 2.186], [1.599, 7.549, 0.551], [8.344, 7.722, 9.487], [2.777, 3.603, 9.58], [7.372, 12.657, 0.391], [13.829, 9.19, 8.321], [1.102, 13.056, 8.878], [0.578, 11.371, 0.794], [2.349, 4.099, 1.714], [0.51, 6.264, 4.584], [4.558, 5.25, 13.011], [1.514, 0.287, 2.702], [11.678, 7.727, 10.808], [11.087, 11.495, 8.014], [3.304, 8.813, 3.796], [11.965, 11.805, 11.856], [4.183, 12.204, 2.791], [5.731, 6.227, 2.29], [10.476, 6.603, 6.185], [9.095, 5.597, 12.677], [2.02, 3.035, 5.93], [4.748, 9.242, 13.889], [13.235, 0.424, 5.075], [10.655, 10.805, 1.276], [10.211, 0.646, 13.368], [3.401, 10.227, 7.901], [9.701, 9.651, 5.016], [3.016, 7.396, 10.605], [7.558, 2.917, 1.103], [5.255, 12.939, 9.392]]}}, "run_times": ["melt and quench on a learned NEP in LAMMPS, and an anneal on PET-MAD-S 1.6, 6 runs (100 atoms): 1,079 to 1,331 s each on 4 vCPUs (AMD EPYC).", "r²SCAN+rVV10 relaxation in VASP, 6 runs (100 atoms): 503 to 669 s each on 16 vCPUs (AMD EPYC, Intel Xeon).", "r²SCAN response to a field in VASP, 4 runs (100 atoms): 1,358 to 2,165 s each on 16 vCPUs (AMD EPYC, Intel Xeon).", "r²SCAN+rVV10 force constants in VASP, 4 runs (100 atoms): 426 to 824 s each on 16 vCPUs (AMD EPYC, Intel Xeon).", "r²SCAN+rVV10 elastic constants in VASP, 6 runs (100 atoms): 595 to 1,109 s each on 16 vCPUs (AMD EPYC).", "HSE06 levels in VASP, 4 runs (100 atoms): 145 to 193 s each on 16 vCPUs (AMD EPYC).", "r²SCAN optical spectrum in VASP, 4 runs (100 atoms): 332 to 570 s each on 16 vCPUs (AMD EPYC)."]}